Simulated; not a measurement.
{"formula": "ScRhIrIn", "space_group": "F-43m", "property": "Bader charges", "method": {"name": "r²SCAN, with Bader's analysis of the density", "program": "our DFT code", "known_error": "In our tests on over 100 crystals, our DFT code's and VASP's mean charges of an element differed by 0.01 e in the median, and by about 0.3 e at most, in perchlorates, where our DFT code's match a calculation with all the electrons."}, "notes": ["A Bader charge is not an oxidation state: in a salt it's usually smaller, and in an alloy it also counts how the atoms share the space.", "Our own script averages the atoms' charges, and gives any maximum of the density on a bond between two like atoms of a non-metal or metalloid to those atoms.", "Electrons between the atoms, as in an electride, count as an atom's unless the density has a maximum there.", "The values leave out spin–orbit coupling."], "structure": {"cell": {"a": 6.407}, "sites": [["Sc", "4a", 0, 0, 0], ["Rh", "4c", 0.25, 0.25, 0.25], ["Ir", "4d", 0.75, 0.75, 0.75], ["In", "4b", 0.5, 0.5, 0.5]], "relaxed_in": "r²SCAN", "starting_structure": "a calculated one from the Open Quantum Materials Database"}, "values": {"mean_charges_e": {"Sc": 1.62, "Rh": -0.83, "Ir": -1.4, "In": 0.6}, "mean_basin_volumes_Å3": {"Sc": 9.6, "Rh": 18.9, "Ir": 22.3, "In": 15.0}}, "ground_state": {"method": "r²SCAN", "program": "our DFT code", "energy_above_hull_meV_per_atom": 0, "magnetic_order": "none"}, "run_times": {"this_property": ["Our DFT code, r²SCAN single point with Bader charges (4 atoms, 15×15×15 k-mesh): 15 s on 4 vCPUs (AMD EPYC)."]}}